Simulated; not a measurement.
{"film": "amorphous In–Ga–Zn oxide (In:Ga:Zn = 1:1:2)", "defect": "one added H", "method": "Plane-wave PAW DFT in VASP 6.6.1, with the potentials In_d, Ga_d_GW, Zn, O and H, at 450 eV, in a periodic amorphous cell of about 72 metal atoms, made self-consistent at the one k-point (¼, ¼, ¼). Each run begins with a rough one in PBEsol, which in a charged cell gives a BRMIX warning, as it starts from neutral atoms. Every run is a single point at a structure that r²SCAN relaxed in our DFT code, in a cell that a learned potential had quenched. A defect's structure is a minimum from a search about one site. It needn't be the lowest there, nor its charge the stable one. The cell has one defect for about 100 O, and a uniform background cancels any charge. Its O are matched to the perfect film's by the least movement, which also names any vacant site, and a distance from the defect is from the nearest of that site and its H. r²SCAN and LAK are meta-GGAs, and HSE06 is a screened hybrid. A shift is a core electron's binding energy, as XPS sees it, less its element's mean in the perfect cell. An initial-state shift has no hole, and is that of the depth of r²SCAN's 1s level, for the metals too. A shift with the hole comes from the cost in total energy of taking an electron from one atom's O 1s, In 3d, Ga 2p or Zn 2p shell and out of the cell, while the valence electrons relax, without spin, and the atoms and the other core electrons are held. That cost less the 1s level's depth is set against its mean over eight O, or two atoms of that metal, drawn at random from the perfect cell, and the difference is added to the initial-state shift. A defect's cell is aligned with the perfect one on the levels of the half of the atoms that lie furthest from the defect. The atoms described are any hydroxyl's O, the nearest metal to any H on metal and, where electrons are trapped, the nearby metal or pair of metals whose spheres gain most s electrons in r²SCAN. Beside an H, those must also match the metals that hold the electrons in our DFT code. If that leaves no O or no metal, the most changed one is added, which is that within 4 Å whose 1s level the defect moves most, up or down. In, Ga and Zn count as bonded to O within 2.65, 2.35 and 2.5 Å, and to H within 2.45, 2.2 and 2.25, and H to O within 1.3.", "film's_making": "The film is modelled by 8 cubic, periodic and stoichiometric cells of 162 atoms, with no surface and no hydrogen of their own. A learned potential cooled each from a melt, at 30 K/ps from 1,900 to 700 K, at no pressure. Most compositions were cooled more slowly, but those like this one then tend to crystallise. r²SCAN relaxed the cells to zero pressure, though a cube keeps a shear stress of about 1 GPa, and aged them: it put a vacancy (neutral, and +2) or a proton at each O, or a hydride beside each metal atom, relaxed, undid that and relaxed again, and kept any form that was over 0.04 eV lower with no O–O or metal–metal bond. A wider search can still find lower ones. A sputtered or ALD film isn't made so, and its structure may differ.", "known_errors": "An initial-state shift can have the wrong sign beside a defect: in our first 450 or so defects, r²SCAN's hole added 0.4 to 1.0 eV at a hydroxyl, and took 0.3 to 1.0 eV from a metal with trapped electrons, 0.2 ± 0.1 from a hydride's metal and 0.1 ± 0.2 from an O beside a vacancy. Beside a charged defect that was alone, with no free carriers, the shifts would be roughly 0.2 eV higher for each positive charge and lower for each negative one, which can be 100% of them, and that isn't added. The few drawn atoms leave the zero of the shifts with a hole unsure by about 0.04 eV, or 8% of a shift of 0.5 eV. In five defects' cells, a cutoff of 600 eV or four k-points moved r²SCAN's shifts by at most 0.01 eV, or 2% of their mean size. Between gases, such shifts were within about 5% of those of PySCF with all electrons, though each metal had only two or three gases. No larger cell was tried, and no second code has repeated a film.", "lab_check": "Against hydroxyls' measured O 1s shifts in eight crystalline hydroxides and oxyhydroxides, r²SCAN's were 14% (0.16 eV) off on average, mostly too small, which passes our bar of 25%. LAK's and HSE06's were 12% off. In amorphous InGaZnO₄, ZnGa₂O₄ and ZnAl₂O₄, seven separations of O 1s from a metal's line, less the same in that metal's own oxide, were 92% (0.23 eV) off in r²SCAN, which misses that bar, though the sources themselves scatter by 0.1 to 0.3 eV. The shifts of metal–metal bonds in GaSe and InSe had the right sign and were 33% too small, but are too few for a test. No shift at a vacancy or a hydride was checked.", "series": "XPS shifts: added H atoms in amorphous In–Ga–Zn oxide (In:Ga:Zn = 1:1:2)", "cell": {"name": "cell 2, site 126", "atoms_with_no_defect": "In18 Ga18 Zn36 O90", "side_Å": 12.79, "film's_density_g/cm³": 5.67}, "charge": "−1", "hydrogen_is": "a hydroxyl", "atoms_within_4_Å_of_the_defect_or_described_below,_by_their_numbers_in_this_cell,_xyz_in_Å": "H 162: 0.00 0.00 0.00; O 102: -0.30 -0.80 0.58; O 77: 0.58 0.95 -1.02; Ga 25: -0.97 -1.86 -0.83; Zn 55: 1.50 -1.53 1.18; Zn 58: -0.29 2.49 0.01; O 132: -1.77 -0.48 -1.83; Ga 23: 2.35 0.38 -1.10; O 138: -1.78 1.70 0.95; In 1: -1.94 -0.12 2.04; O 127: 2.81 -0.95 0.06; O 110: 0.51 -2.37 -1.73; In 3: -0.68 1.21 -2.82; O 108: -0.30 0.23 3.34; O 126: -1.63 2.57 -1.48; In 2: -3.20 1.32 -0.64; O 75: -2.14 -3.03 -0.16; O 86: 2.40 -0.19 -2.84; O 135: 0.97 -2.41 2.69; Zn 43: 2.09 3.15 0.11; O 80: -3.78 -0.38 0.63; O 89: 3.39 1.79 -0.49; Zn 53: 0.89 -1.50 -3.53", "about_this_form": ["A wider search in r²SCAN has since found a lower form at this site and charge.", "Its H is bonded as at charge +1, and metals nearby trap the two further electrons. Except in Ga-rich films with no In, such forms nearly always lie over their site's form at +1 in HSE06, even with the Fermi level at the conduction edge.", "The film doesn't go back once this defect is undone, so its changes include a lasting rearrangement."], "atoms": [{"line": "O 1s of atom 102", "is": "a hydroxyl's O", "neighbours_(and_how_many_O_each_metal_has)": "Ga at 1.88 Å (4 O), Zn at 2.03 Å (3 O), In at 2.30 Å (6 O); H at 1.033 Å", "from_the_defect_Å": 1.03, "in_the_perfect_film": "Ga at 1.87 Å (4 O), Zn at 1.99 Å (3 O), Zn at 2.14 Å (4 O), In at 2.17 Å (6 O)", "moved_from_there_Å": 0.43, "initial-state_shift_in_r²SCAN_eV": 0.97, "of_which_the_change_from_the_perfect_film_eV": 0.34, "shift_with_the_hole_eV": {"r²SCAN": 1.52, "LAK": 1.6, "HSE06": 1.53}}, {"line": "Zn 2p of atom 58", "is": "a metal with a share of the trapped electrons", "neighbours": "O at 1.93, 2.01 and 2.04 Å; nearest metal Zn at 2.47 Å", "from_the_defect_Å": 2.51, "in_the_perfect_film": "O at 1.88, 1.89, 1.97 and 2.14 Å; nearest metal In at 3.04 Å", "moved_from_there_Å": 0.89, "s_electrons_gained_in_r²SCAN": 0.08, "initial-state_shift_in_r²SCAN_eV": 0.88, "of_which_the_change_from_the_perfect_film_eV": 0.81, "shift_with_the_hole_eV": {"r²SCAN": 0.01, "LAK": -0.06, "HSE06": -0.04}}], "other_atoms_within_4_Å": {"columns": "the atom (and its neighbours), its distance from the defect in Å, its initial-state shift in r²SCAN, and the change in that from the perfect film, in eV", "rows": ["O 77 (InGaZn, was InGaZn2) 1.51 -0.07 -0.34", "Ga 25 (4 O) 2.25 0.16 0.23", "Zn 55 (3 O) 2.45 1.02 0.31", "O 132 (In3Ga, was In2Ga) 2.59 0.62 0.33", "Ga 23 (4 O) 2.62 -0.16 -0.22", "O 138 (In3Zn) 2.64 -0.38 -0.17", "In 1 (6 O) 2.82 -0.35 -0.18", "O 127 (GaZn2) 2.97 0.24 0.07", "O 110 (Ga2Zn) 2.98 0.04 0.19", "In 3 (6 O, was 5 O) 3.14 -0.07 -0.29", "O 108 (In2Zn) 3.36 -0.79 0.06", "O 126 (In3Zn) 3.38 -0.03 -0.28", "In 2 (6 O) 3.53 0.21 -0.03", "O 75 (GaZn2) 3.71 -0.11 0.02", "O 86 (In2GaZn) 3.72 -0.09 -0.16", "O 135 (InGaZn) 3.74 0.21 0.10", "Zn 43 (3 O, was 4 O) 3.78 0.44 0.41", "O 80 (In2Zn2) 3.85 -0.14 -0.11", "O 89 (GaZn3) 3.87 0.12 -0.34", "Zn 53 (5 O) 3.94 -0.21 -0.02"]}, "initial-state_shifts_in_r²SCAN_of_the_cell's_89_O_other_than_a_hydroxyl's": {"mean_change_from_the_perfect_film_of_the_12_within_4_Å_eV": -0.05, "greatest_eV": {"here": 0.86, "at_the_same_sites_in_the_perfect_film": 0.83}, "number_over_+0.8_eV": {"here": 2, "at_the_same_sites_in_the_perfect_film": 2}}, "rough_addition_to_the_shifts_beside_the_defect_if_it_were_alone,_with_no_background_or_free_carriers,_as_a_point_charge_in_the_film's_calculated_static_permittivity_eV": -0.23, "mean_seconds_for_one_hole_on_16_vCPUs,_with_the_last_two_starting_from_r²SCAN's_orbitals": {"the start in PBEsol": 222, "r²SCAN": 363, "LAK": 362, "HSE06": 2278}, "run_times": ["r²SCAN ground state, with core levels and field gradients, in VASP, 2 runs (162 to 163 atoms): 608 to 827 s each on 16 vCPUs (AMD EPYC).", "single points with a core hole in r²SCAN, then LAK, then HSE06, in VASP, 2 runs (163 atoms): 2,607 to 3,847 s each on 16 vCPUs (AMD EPYC, Intel Xeon).", "LAK ground state, with core levels and field gradients, in VASP (163 atoms): 659 s on 16 vCPUs (Intel Xeon).", "HSE06 ground state, with core levels and field gradients, in VASP (163 atoms): 3,007 s on 16 vCPUs (AMD EPYC)."]}